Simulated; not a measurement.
{"formula": "Rb4Pb9", "space_group": "P2_1/m", "property": "relaxed structure and formation energy", "method": {"name": "r²SCAN", "program": "our DFT code", "known_error": "On alloys and other crystals with few anions or none in our tests, it missed measured formation enthalpies by 0.05 eV per atom and volumes by 1.5% on average. Its competing phases and elements may have used any of our builds. Put on one zero, their energies agreed within 0.13 meV per atom in nine of ten, but about one magnetic run in fifty ended in another state."}, "notes": ["The values with spin–orbit coupling rest on a further run, with no atom moved. All the others leave it out. In our tests on six compounds, our DFT code and VASP differed by 0.01 eV per atom on average in the coupling's effect on the formation energy.", "The hull is built from a list of measured and predicted phases of these elements, in the same method. Most of those were relaxed by a learned potential and then loosely by DFT, which in a few left the potential's cell as it was.", "Without spin–orbit coupling, which lowers free atoms of Tl, Pb, Bi and Po, the cohesive energy is too high.", "A label such as Rb1 counts that element's sites, in the structure's order.", "The formation energy is relative to bcc Rb and fcc Pb.", "Our list of phases has no other structure of this formula, so none was compared.", "Without spin–orbit coupling, the gap in r²SCAN of a compound of Pb, Bi or Po can be far wider than the real one, as it is in PbTe and Bi₂Te₃."], "caution": "Some of these results are doubtful; see the notes after them.", "structure": {"cell": {"a": 9.954, "b": 13.725, "c": 16.587, "beta": 102.84}, "sites": [["Rb", "2e", 0.1279, 0.25, 0.2049], ["Rb", "2e", 0.2619, 0.25, 0.5666], ["Rb", "4f", 0.0509, -0.0018, 0.3661], ["Rb", "4f", 0.3244, 0.5992, 0.9059], ["Rb", "4f", 0.378, 0.5735, 0.2159], ["Pb", "2e", 0.4392, 0.25, 0.9243], ["Pb", "2e", 0.5164, 0.25, 0.2505], ["Pb", "2e", 0.8326, 0.25, 0.3144], ["Pb", "2e", 0.8612, 0.25, 0.5048], ["Pb", "2e", 0.9526, 0.25, 0.9713], ["Pb", "2e", 0.948, 0.25, 0.7599], ["Pb", "4f", 0.0101, 0.065, 0.8773], ["Pb", "4f", 0.237, 0.1369, 0.7848], ["Pb", "4f", 0.2498, 0.136, 0.0211], ["Pb", "4f", 0.3076, 0.5702, 0.6209], ["Pb", "4f", 0.3923, 0.1333, 0.3799], ["Pb", "4f", 0.3883, 0.6345, 0.4545]], "relaxed_in": "r²SCAN", "before_relaxation": {"source": "a measured one from the Crystallography Open Database", "space_group": "P2_1/m", "cell": {"a": 9.888, "b": 13.393, "c": 16.224, "beta": 102.99}, "sites": [["Rb", "2e", 0.1136, 0.25, 0.205], ["Rb", "2e", 0.2576, 0.25, 0.5667], ["Rb", "4f", 0.052, 0.0032, 0.3704], ["Rb", "4f", 0.3251, 0.5989, 0.9089], ["Rb", "4f", 0.383, 0.5773, 0.214], ["Pb", "2e", 0.4252, 0.25, 0.9261], ["Pb", "2e", 0.503, 0.25, 0.2438], ["Pb", "2e", 0.819, 0.25, 0.3093], ["Pb", "2e", 0.8611, 0.25, 0.5023], ["Pb", "2e", 0.9374, 0.25, 0.9689], ["Pb", "2e", 0.9379, 0.25, 0.7578], ["Pb", "4f", 0.0039, 0.0617, 0.878], ["Pb", "4f", 0.2291, 0.1347, 0.7839], ["Pb", "4f", 0.2403, 0.1336, 0.0249], ["Pb", "4f", 0.3107, 0.565, 0.6218], ["Pb", "4f", 0.3904, 0.1331, 0.3805], ["Pb", "4f", 0.3895, 0.6339, 0.4535]]}}, "values": {"formation_energy_eV_per_atom": -0.284, "energy_above_hull_meV_per_atom": 0, "cohesive_energy_eV_per_atom": 2.46, "band_gap_eV": 0.56, "gap_is_direct": false, "least_direct_gap_eV": 0.58, "density_g_per_cm3": 6.63, "volume_Å3_per_atom": 42.49, "magnetic_order": "none", "formation_energy_with_spin_orbit_eV_per_atom": -0.322, "band_gap_with_spin_orbit_eV": 0.62, "least_direct_gap_with_spin_orbit_eV": 0.64, "dimensions_of_bonding": 3, "is_polar": false, "nearest_neighbours_Å": {"Pb–Pb": 3.09, "Rb–Pb": 3.75}, "neighbours": {"Rb1": "7 Pb at 3.77 to 3.88 Å and 2 Rb at 4.54 Å [2 more Pb at 4.65 Å]", "Rb2": "9 Pb (7 at 3.89 to 4.00 and 2 at 4.49 Å) [1 more Pb at 4.95 Å]", "Rb3": "10 Pb at 3.75 to 4.77 Å and 5 Rb at 4.54 to 4.93 Å", "Rb4": "8 Pb at 3.80 to 4.30 Å and 2 Rb at 4.14 and 4.60 Å [1 more Pb at 4.71 Å]", "Rb5": "10 Pb at 3.83 to 4.67 Å and 3 Rb (1 at 4.60, 1 at 4.62 and 1 at 4.85 Å) [2 more Pb at 5.52 to 5.62 Å]", "Pb1, Pb8 and Pb11": "4 Pb at 3.10 to 3.21 Å and 4 Rb at 3.81 to 4.06 Å [more Pb from 3.88 Å]", "Pb2, Pb4 and Pb5": "5 Pb at 3.09 to 3.50 Å and 3 Rb at 3.77 to 4.30 Å [2 more Rb at 4.65 to 4.77 Å]", "Pb3": "4 Pb (1 at 3.09, 1 at 3.11 and 2 at 3.14 Å) and 5 Rb (1 at 3.78, 2 at 4.07 and 2 at 4.19 Å)", "Pb6 and Pb10": "5 Pb at 3.11 to 3.50 Å and 4 Rb at 3.75 to 4.53 Å [more Pb from 4.10 Å]", "Pb7 and Pb12": "4 Pb at 3.10 to 3.18 Å and 3 Rb at 3.80 to 4.04 Å [more Pb from 3.88 Å]", "Pb9": "4 Pb (2 at 3.13, 1 at 3.15 and 1 at 3.29 Å) and 4 Rb at 3.85 to 4.30 Å [1 more Pb at 3.89 Å]"}, "lowest_mixture_of_other_formulas": [{"formula": "RbPb4", "space_group": "I4/mmm", "share_of_atoms": 0.641, "formation_energy_eV_per_atom": -0.178, "structure_is_from": "Alexandria"}, {"formula": "RbPb", "space_group": "I4_1/acd", "share_of_atoms": 0.359, "formation_energy_eV_per_atom": -0.366, "structure_is_from": "the Materials Project"}], "energy_above_that_mixture_meV_per_atom": -38}, "measured": ["Measured at an unlisted temperature: a = 9.888 Å, b = 13.393 Å, c = 16.224 Å and β = 102.99° (Polyhedron 21, 641, 2002; COD 1535343). The relaxed volume is 5.5% larger. In the measured cell, the relaxed fractional coordinates put every atom within 0.16 Å of its measured place.", "Measured: volume 40.26 Å³/atom (diffraction)."], "notes_on_the_results": {"notes": ["DFT reaches this structure both by itself and after a learned potential has taken the relaxation's first steps. No distortion of lower symmetry was looked for, except any that an order of spins or orbitals brings, so the crystal may be unstable against one.", "With a gap as narrow as this crystal's, r²SCAN can put the wrong valley lowest, as it does in Ge.", "Its volume ends 6% larger than in the measured structure from which it began, which is beyond the usual error.", "The relaxed crystal is itself among the listed phases, one from the Materials Project, and the Materials Project or the COD lists a sample in its space group.", "No moments survive from a start with parallel spins.", "The band gap is indirect, from the zone-boundary point k = (0.5, 0, −0.5) to a point near k = (0.26, 0, 0.11). At their nearest, the two edges' k-points lie 0.24 Å⁻¹ apart. The least direct gap lies at the zone-boundary point k = (0.5, 0, −0.5). Here k is in the reciprocal axes of the conventional cell.", "Spin–orbit coupling changes the gap by at most a third, and on average narrows the direct gaps by under a third of the least one, so the bands are taken not to be inverted by it. Its band edges weren't searched for again with spin–orbit coupling, so its gap with that may be too wide."]}, "run_times": {"relaxation_and_ground_state": ["The learned potential PET-MAD, first guess at the structure, which DFT may not use (52 atoms): 20 s on 4 vCPUs (AMD EPYC).", "Our DFT code, r²SCAN single point, 3 runs (52 atoms, 6 k-points): from 13 s to 41 s (spin-polarised) on 16 vCPUs (Intel Xeon), summing to 86 s.", "Our DFT code, r²SCAN relaxation, 3 runs (52 atoms): from 50 s (12 k-points, 7 steps) to 60 s (6 k-points, 8 steps) on 16 vCPUs (Intel Xeon), summing to 2.8 min.", "Our DFT code, r²SCAN single point with band energies, 3 runs (52 atoms, 12 k-points): from 44 s (bands at 10 k-points) to 3.4 min (bands at 47 k-points) on 16 vCPUs (Intel Xeon), summing to 6.5 min.", "Our DFT code, r²SCAN+SOC single point with band energies (52 atoms, 6 k-points, bands at 12 k-points): 3.6 min on 16 vCPUs (Intel Xeon).", "Together these used 3.8 vCPU-hours."]}}